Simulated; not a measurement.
{"formula": "LiGa(NH2)4", "space_group": "P2_1", "property": "effective masses", "method": {"name": "r²SCAN+rVV10 without spin–orbit coupling or phonons, as the bare bands' conductivity masses, averaged over each edge's carriers at 300 K", "program": "The DFT code and BoltzTraP2 26.3.1", "known_error": "In our tests against HSE06 with spin–orbit coupling, r²SCAN's mean masses were 8% off for the electrons of 12 semiconductors and 13% off for the holes of nine, which were mostly too light."}, "notes": ["The layers lie in the ab plane.", "A carrier's mass is the harmonic mean over directions.", "The distance to the next band is the least at one k-point, among the states within 0.1 eV of the edge.", "The remaining notes are on the crystal's structure and ground state.", "The gap in r²SCAN+rVV10 is typically 20 to 30% too narrow, by our tests."], "caution": "The crystal's structure or ground state is in some doubt; see the notes after the results.", "values": {"electron_mass_mₑ": 0.46, "electron_masses_by_direction_mₑ": {"along b": 0.44, "at 18° from the normal to the bc plane": 0.45, "at 18° from c": 0.51}, "electron_mass_within_layers_mₑ": 0.45, "electron_density_of_states_mass_mₑ": 0.46, "effective_density_of_conduction_states_at_300_K_per_cm3": 7.8e+18, "conduction_bottom_at": "Γ", "distance_to_the_next_conduction_band_eV": 2.26, "hole_mass_mₑ": 2.7, "hole_masses_by_direction_mₑ": {"along b": 1.4, "at 2° from c": 3.4, "at 2° from the normal to the bc plane": 7.2}, "hole_mass_within_layers_mₑ": 2.4, "hole_density_of_states_mass_mₑ": 3.0, "effective_density_of_valence_states_at_300_K_per_cm3": 1.3e+20, "valence_top_at": "Γ", "distance_to_the_next_valence_band_eV": 0.18}, "structure": {"cell": {"a": 5.834, "b": 7.285, "c": 5.741, "beta": 103.85}, "sites": [["Li", "2a", 0.1173, 0, 0.3934], ["Ga", "2a", 0.3777, 0.2773, 0.65], ["N", "2a", 0.2382, 0.4879, 0.7594], ["N", "2a", 0.2409, 0.0613, 0.7626], ["N", "2a", 0.2459, 0.2539, 0.3113], ["N", "2a", 0.2841, 0.7793, 0.2825], ["H", "2a", 0.158, 0.0986, 0.8925], ["H", "2a", 0.113, 0.3463, 0.2558], ["H", "2a", 0.2484, 0.4864, 0.9386], ["H", "2a", 0.2206, 0.6612, 0.3386], ["H", "2a", 0.2147, 0.7814, 0.1019], ["H", "2a", 0.3191, 0.6066, 0.7314], ["H", "2a", 0.3726, -0.0228, 0.8502], ["H", "2a", 0.359, 0.2694, 0.2037]], "relaxed_in": "r²SCAN+rVV10", "starting_structure": "a calculated one from the Materials Project"}, "ground_state": {"method": "r²SCAN+rVV10", "program": "dft", "energy_above_hull_meV_per_atom": 6, "magnetic_order": "none"}, "notes_on_the_results": {"notes": ["The remaining notes are on the crystal's structure and ground state.", "The crystal lies 6 meV per atom above another structure of this formula, one from the Materials Project in space group P2_1/c."]}, "run_times": {"this_property": ["r²SCAN+rVV10 single point with band energies, 6 runs (28 atoms, 40 k-points): from 7 s (bands at 33 k-points) to 19 s (bands at 240 k-points) on 16 vCPUs (AMD EPYC), summing to 80 s.", "BoltzTraP2, band interpolation and Boltzmann transport (28 atoms, 5 bands, 476 irreducible k-points): 22 s on 4 vCPUs (AMD EPYC).", "Together these used 23 vCPU-minutes."]}}